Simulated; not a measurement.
{"formula": "LaMnOSe2", "space_group": "C2/m", "property": "magnetic moments under pressure", "method": {"name": "r²SCAN, from cells of slightly less and more volume with the shape and atoms relaxed, at 0 K", "program": "dft", "known_error": "In our tests of r²SCAN on three strongly magnetic metals, the net moment's fall with pressure was within 12% of the measured one in two of them, but three times too small in YFe₂, and in 29 crystals whose d ln m/d ln V was 1 or more, another meta-GGA found no magnetic order in half, and typically differed by a factor of two in the rest."}, "notes": ["The remaining notes are on the crystal's structure and ground state.", "Without a U, r²SCAN can turn an insulating sulfide or selenide with moments into a metal, as r²SCAN did GaV₄S₈ in our tests, though most such metals had no gap in HSE06 either.", "r²SCAN can give a metal moments that are too large, or that the real one lacks, and can choose the wrong order."], "values": {"log_moment_slope_with_log_volume": 0.48, "hydrostatic_bulk_modulus_GPa": 86.0}, "structure": {"cell": {"a": 11.499, "b": 3.968, "c": 8.569, "beta": 90.97}, "sites": [["La", "4i", 0.2288, 0, 0.6925], ["Mn", "2a", 0, 0, 0], ["Mn", "2d", 0, 0.5, 0.5], ["O", "4i", 0.3361, 0, 0.4429], ["Se", "4i", 0.0467, 0, 0.2975], ["Se", "4i", 0.3571, 0, 0.029]], "relaxed_in": "r²SCAN", "starting_structure": "a guess, made by putting other elements into another crystal's structure, and relaxing or resizing it with learned potentials"}, "ground_state": {"method": "r²SCAN", "program": "dft", "energy_above_hull_meV_per_atom": 2, "magnetic_order": "ferromagnetic"}, "notes_on_the_results": {"notes": ["With 2% less and more volume (steps of 0.02 in ln V), and the shape and atoms relaxed, in the same magnetic order, the pressure changes by +1.80 and −1.64 GPa, which is a bulk modulus of 86.0 GPa. Each 1% of volume changes a by 0.31%, b by 0.31% and c by 0.38%, and the angles too.", "The integral of the spin density's size, which is 0.90 μB per atom, changes by −0.94% when squeezed and by +0.99% when stretched, so d ln m/d ln V is 0.48. The net moment changes by −0.003 and +0.002 μB per formula unit."]}, "run_times": {"this_property": ["r²SCAN relaxation in a fixed cell, 7 runs (10 atoms, 432 k-points, spin-polarised): from 37 s (3 steps) to 74 s (6 steps) on 16 vCPUs (AMD EPYC), summing to 6.9 min."]}}